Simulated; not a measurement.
{"material": "amorphous Lu₀.₆Ta₀.₄O₁.₉ on monolayer WSe₂", "family": "amorphous insulators on monolayer channels", "design": {"channel": "WSe2", "host": "Lu", "guest": "Ta", "share": 0.4, "nitrogen": 0}, "what": "one periodic stack of amorphous Lu₀.₆Ta₀.₄O₁.₉ and monolayer WSe₂, with two interfaces", "formula": "Lu24Ta16W12H8O80Se24", "method": "A stack is periodic, with one perfect trigonal prismatic sheet of 12 formula units between the two faces of a film of the insulator. The film was melted and quenched alone by the learned potential PET-MAD, with every mass set to 25 u, and four hydrogens on each face, which extra anions balance (two H₂O in an oxide). Restraints kept it within 21 Å, the anions apart, and each hydrogen on an anion near its face. That potential, with D3's dispersion, laid the sheet on the film and set the stack's height. Then r²SCAN+rVV10 relaxed its atoms for up to about eight steps at Γ, and r²SCAN at one other k-point lined up the sheet and the film's middle by the potentials at their atoms. The insulator's edges are medians over 6 cells of the glass alone, which PET-MAD quenched and r²SCAN relaxed. They are from PBE0 with 1/ε∞ of exact exchange, in one snapshot of PET-MAD's zero-point and 300 K vibrations. The sheet is cut from the 2H crystal, as r²SCAN+rVV10 relaxes that. Its edges are the free sheet's in HSE06, each moved as spin–orbit coupling moves r²SCAN's. The code is our DFT code, but for the crystal, the spin–orbit shifts and the glass's ε∞, which are VASP's.", "check_against_measurements": {"summary": "This method failed its check, against 20 barriers for holes by photoemission on MoS₂ and WS₂ of one or more layers. A change of insulator was 1.31 eV off (root mean square), where 0.5 was allowed and predicting no change gives 1.28. The values were 1.0 eV off, and the worst, one each of TiO₂ and ZnO, 2.5 eV. Three changes of channel on silica were 0.95 eV off, against 0.57. Six conduction edges by internal photoemission were from 0.4 eV too low to 1.4 eV too high. These figures are from before hydrogen was tethered to the anions in the melt. The channel's gap, which the barrier for electrons subtracts, is unchecked, as are the density, the permittivity and the bonds.", "properties": {}}, "caveats": ["The barriers rest on the dipoles of the film's faces, which the potential and the assumed amount of hydrogen set, and the standard errors leave that out. The potential feels no long-range field, and nothing keeps a film unpolarised. So a stack's barriers are for the film's middle, between faces whose own can differ by 2 eV. An insulator that is grown on a sheet may meet it quite differently, and its screening of the sheet's gap isn't included.", "A stack has a gap if r²SCAN gives it over 0.3 eV at its one k-point. The others are averaged in, and the mean is unsound if they are the majority.", "By our own rule, a cell is partly crystallised if its cations' strongest Bragg peak is over half a perfect crystal's. Glassy ones have 0.15 to 0.4 of it, and some lie between.", "The hybrid's gaps of these glasses can miss those of real films by about 2 eV either way. Silica's is 9.9 eV against a measured 8.9 (Afanas'ev and Stesmans, 2000).", "The quick quench leaves defects in some films, such as molecules of water, or silicon with under four anions."], "this_stack": {"electron_barrier_ev": 1.57, "hole_barrier_ev": 2.611, "r2scan_gap_at_one_k_point_ev": 2.153}, "mean_of_all_stacks": {"electron_barrier_ev": 1.62, "hole_barrier_ev": 2.561, "percent_with_a_gap": 100.0}, "partly_crystallised": false, "strongest_bragg_peak_of_the_cations": 0.245, "closest_pair_across_without_hydrogen": {"atoms": "Se–O", "angstrom": 3.0}, "hydrogens_on_no_anion": 0, "oxygens_with_two_or_more_hydrogens": 0, "quench_ps": 14.4, "structure_from_learned_potential": {"lattice_angstrom": [[11.424, 0.0, 0.0], [-5.712, 9.894, 0.0], [0.0, 0.0, 24.157]], "sites_fractional": [["W", 0.1757, 0.6858, 0.066], ["Se", 0.8415, 0.3515, 0.9989], ["Se", 0.8415, 0.3523, 0.1362], ["W", 0.3419, 0.0192, 0.0662], ["Se", 0.0073, 0.6846, 0.9977], ["Se", 0.0101, 0.6882, 0.1341], ["W", 0.1746, 0.1856, 0.0663], ["Se", 0.8403, 0.8522, 0.9976], ["Se", 0.8429, 0.8527, 0.1356], ["W", 0.3421, 0.5193, 0.0665], ["Se", 0.0074, 0.1852, 0.9979], ["Se", 0.0088, 0.1851, 0.1358], ["W", 0.5083, 0.852, 0.067], ["Se", 0.1741, 0.5175, 0.9979], ["Se", 0.1752, 0.5187, 0.1348], ["W", 0.5084, 0.3523, 0.067], ["Se", 0.1754, 0.0195, 0.9972], ["Se", 0.1747, 0.0191, 0.1344], ["W", 0.6748, 0.6867, 0.0674], ["Se", 0.3424, 0.3524, 0.9978], ["Se", 0.3414, 0.3523, 0.1346], ["W", 0.8414, 0.0186, 0.0671], ["Se", 0.5088, 0.686, 0.998], ["Se", 0.5069, 0.6851, 0.136], ["W", 0.6752, 0.1852, 0.0674], ["Se", 0.3425, 0.8524, 0.9975], ["Se", 0.3411, 0.8527, 0.1349], ["W", 0.8412, 0.5184, 0.0671], ["Se", 0.5099, 0.1865, 0.998], ["Se", 0.5073, 0.185, 0.1358], ["W", 0.0079, 0.8534, 0.0658], ["Se", 0.6747, 0.5199, 0.999], ["Se", 0.6748, 0.5194, 0.136], ["W", 0.0075, 0.3511, 0.0673], ["Se", 0.675, 0.019, 0.9984], ["Se", 0.6747, 0.0183, 0.1362], ["Ta", 0.8373, 0.5318, 0.6528], ["O", 0.3999, 0.0118, 0.8007], ["O", 0.8133, 0.0528, 0.3591], ["O", 0.2904, 0.4335, 0.2534], ["O", 0.0806, 0.4964, 0.3338], ["O", 0.5528, 0.0275, 0.7089], ["O", 0.3945, 0.6527, 0.6253], ["Ta", 0.7774, 0.4783, 0.528], ["Lu", 0.9426, 0.3087, 0.5178], ["Lu", 0.4453, 0.1999, 0.5294], ["O", 0.7813, 0.1384, 0.4649], ["O", 0.7294, 0.909, 0.5182], ["Lu", 0.1509, 0.0268, 0.4245], ["O", 0.0491, 0.9725, 0.7047], ["O", 0.054, 0.1523, 0.4194], ["O", 0.4486, 0.3375, 0.3291], ["O", 0.9441, 0.4802, 0.6896], ["O", 0.8678, 0.5232, 0.7884], ["Ta", 0.5356, 0.5032, 0.3642], ["Ta", 0.2545, 0.6071, 0.5613], ["O", 0.9245, 0.5614, 0.2538], ["O", 0.0528, 0.8833, 0.8032], ["Ta", 0.6345, 0.0107, 0.5166], ["O", 0.0164, 0.9813, 0.5903], ["Ta", 0.5879, 0.7819, 0.6016], ["Lu", 0.38, 0.889, 0.3958], ["O", 0.7002, 0.7714, 0.4082], ["O", 0.4563, 0.7944, 0.5342], ["Lu", 0.0656, 0.3816, 0.6728], ["Ta", 0.9154, 0.8233, 0.7535], ["Lu", 0.2825, 0.8777, 0.5256], ["O", 0.9153, 0.4768, 0.4874], ["Ta", 0.4008, 0.377, 0.757], ["O", 0.2467, 0.9107, 0.6969], ["O", 0.3163, 0.6726, 0.3995], ["Ta", 0.0131, 0.9784, 0.2957], ["O", 0.9594, 0.8929, 0.4734], ["Lu", 0.8639, 0.7175, 0.4138], ["O", 0.397, 0.2362, 0.7129], ["O", 0.2998, 0.9002, 0.3183], ["O", 0.0823, 0.226, 0.528], ["O", 0.2628, 0.2244, 0.8035], ["O", 0.3667, 0.2954, 0.5885], ["O", 0.2122, 0.0991, 0.3403], ["O", 0.6583, 0.4877, 0.5973], ["O", 0.063, 0.1718, 0.2851], ["Lu", 0.694, 0.1685, 0.6449], ["Ta", 0.5154, 0.3548, 0.6427], ["Lu", 0.9259, 0.0392, 0.6606], ["Lu", 0.4046, 0.1171, 0.3102], ["O", 0.2456, 0.0198, 0.5718], ["O", 0.2474, 0.3761, 0.3609], ["O", 0.9152, 0.7041, 0.699], ["O", 0.4822, 0.0399, 0.5138], ["O", 0.7832, 0.6269, 0.492], ["O", 0.585, 0.73, 0.6853], ["Lu", 0.6739, 0.1255, 0.3818], ["O", 0.6315, 0.9308, 0.8059], ["O", 0.7058, 0.2432, 0.7636], ["O", 0.0738, 0.3866, 0.4445], ["Lu", 0.6831, 0.851, 0.328], ["O", 0.8804, 0.195, 0.6749], ["O", 0.7553, 0.4361, 0.8869], ["Ta", 0.5731, 0.0564, 0.7853], ["Lu", 0.1015, 0.86, 0.6343], ["Lu", 0.009, 0.2746, 0.363], ["O", 0.7436, 0.7242, 0.7942], ["O", 0.2643, 0.6882, 0.2528], ["O", 0.8363, 0.897, 0.2701], ["Lu", 0.839, 0.4568, 0.3295], ["Lu", 0.2366, 0.3471, 0.4551], ["Ta", 0.1687, 0.1589, 0.5725], ["O", 0.5342, 0.2101, 0.6158], ["O", 0.5468, 0.9279, 0.3215], ["O", 0.3208, 0.527, 0.5128], ["O", 0.4332, 0.7605, 0.7458], ["O", 0.2449, 0.404, 0.7384], ["Lu", 0.1156, 0.7314, 0.2909], ["O", 0.7593, 0.1582, 0.563], ["O", 0.4793, 0.1067, 0.3895], ["O", 0.6319, 0.339, 0.495], ["O", 0.2209, 0.8852, 0.4438], ["O", 0.5706, 0.9232, 0.4388], ["O", 0.6757, 0.422, 0.695], ["O", 0.772, 0.8602, 0.6207], ["O", 0.4829, 0.5793, 0.7747], ["O", 0.6004, 0.6709, 0.5485], ["Lu", 0.5149, 0.7006, 0.4684], ["O", 0.5179, 0.6314, 0.3228], ["O", 0.2359, 0.7682, 0.6031], ["O", 0.6446, 0.2393, 0.2981], ["O", 0.4675, 0.495, 0.4344], ["O", 0.9658, 0.9016, 0.3665], ["O", 0.8462, 0.3141, 0.3771], ["Ta", 0.7038, 0.3756, 0.8122], ["Lu", 0.3751, 0.8453, 0.6732], ["O", 0.9886, 0.6515, 0.371], ["O", 0.5491, 0.3887, 0.8025], ["Ta", 0.3731, 0.5906, 0.7071], ["O", 0.0731, 0.8799, 0.2578], ["O", 0.8108, 0.9188, 0.7345], ["Lu", 0.0979, 0.5764, 0.423], ["O", 0.324, 0.1938, 0.243], ["O", 0.2712, 0.1839, 0.4877], ["Lu", 0.8529, 0.9939, 0.4387], ["O", 0.7135, 0.5368, 0.3646], ["O", 0.1014, 0.4503, 0.5872], ["O", 0.8257, 0.4037, 0.5946], ["O", 0.1251, 0.2211, 0.6375], ["O", 0.1822, 0.6629, 0.505], ["O", 0.2156, 0.5951, 0.6941], ["O", 0.4491, 0.4658, 0.6812], ["O", 0.6302, 0.1908, 0.8551], ["Ta", 0.2618, 0.2798, 0.2891], ["Lu", 0.8417, 0.7987, 0.5472], ["Ta", 0.6288, 0.7856, 0.7622], ["O", 0.5796, 0.9493, 0.6111], ["Lu", 0.2902, 0.5689, 0.318], ["O", 0.921, 0.6765, 0.5928], ["Lu", 0.2404, 0.0301, 0.7599], ["H", 0.6718, 0.2215, 0.2628], ["H", 0.8797, 0.5797, 0.2242], ["H", 0.4713, 0.9036, 0.2966], ["H", 0.2421, 0.6333, 0.2198], ["H", 0.8247, 0.529, 0.8923], ["H", 0.5874, 0.177, 0.8909], ["H", 0.9153, 0.5183, 0.7549], ["H", 0.1847, 0.2299, 0.8142]]}, "structure_after_r2scan": {"lattice_angstrom": [[11.424, 0.0, 0.0], [-5.712, 9.894, 0.0], [0.0, 0.0, 24.157]], "sites_fractional": [["W", 0.2346, 0.716, 0.0655], ["Se", 0.9004, 0.3817, 0.997], ["Se", 0.9009, 0.3814, 0.1358], ["W", 0.3999, 0.0478, 0.0661], ["Se", 0.0669, 0.7146, 0.9966], ["Se", 0.069, 0.7167, 0.1348], ["W", 0.2349, 0.2156, 0.0662], ["Se", 0.9001, 0.8822, 0.9968], ["Se", 0.9025, 0.8831, 0.1356], ["W", 0.402, 0.5484, 0.066], ["Se", 0.0675, 0.215, 0.997], ["Se", 0.0681, 0.2153, 0.1355], ["W", 0.5671, 0.882, 0.0664], ["Se", 0.2341, 0.5479, 0.997], ["Se", 0.2341, 0.5479, 0.1338], ["W", 0.5662, 0.3815, 0.0664], ["Se", 0.2341, 0.0488, 0.9966], ["Se", 0.2327, 0.0474, 0.135], ["W", 0.7344, 0.7177, 0.0669], ["Se", 0.4012, 0.3819, 0.9967], ["Se", 0.4006, 0.3819, 0.1357], ["W", 0.9012, 0.0485, 0.0663], ["Se", 0.5681, 0.7162, 0.9972], ["Se", 0.5667, 0.7155, 0.136], ["W", 0.7345, 0.2155, 0.0664], ["Se", 0.4014, 0.8825, 0.9967], ["Se", 0.4002, 0.8819, 0.1354], ["W", 0.9015, 0.5483, 0.0665], ["Se", 0.567, 0.2149, 0.9975], ["Se", 0.5666, 0.2146, 0.1355], ["W", 0.0671, 0.8819, 0.0655], ["Se", 0.7342, 0.5508, 0.9987], ["Se", 0.7336, 0.5491, 0.1352], ["W", 0.0662, 0.3809, 0.066], ["Se", 0.7342, 0.0487, 0.9973], ["Se", 0.7344, 0.0485, 0.1357], ["Ta", 0.8209, 0.52, 0.6532], ["O", 0.383, 0.9995, 0.8004], ["O", 0.7953, 0.0471, 0.3588], ["O", 0.2725, 0.4289, 0.2528], ["O", 0.0609, 0.4876, 0.3338], ["O", 0.537, 0.0132, 0.7091], ["O", 0.3772, 0.6399, 0.6256], ["Ta", 0.764, 0.4749, 0.5285], ["Lu", 0.9273, 0.302, 0.5192], ["Lu", 0.4303, 0.1927, 0.5289], ["O", 0.7637, 0.1318, 0.4654], ["O", 0.7084, 0.8961, 0.5168], ["Lu", 0.1338, 0.0191, 0.4246], ["O", 0.0346, 0.9632, 0.7052], ["O", 0.0365, 0.1444, 0.4198], ["O", 0.4311, 0.3367, 0.3302], ["O", 0.9265, 0.4667, 0.6903], ["O", 0.851, 0.5092, 0.7891], ["Ta", 0.524, 0.5034, 0.3639], ["Ta", 0.2373, 0.5966, 0.5614], ["O", 0.9107, 0.5622, 0.2528], ["O", 0.039, 0.8724, 0.8035], ["Ta", 0.6203, 0.0037, 0.5168], ["O", 0.0002, 0.9708, 0.5902], ["Ta", 0.57, 0.7709, 0.6014], ["Lu", 0.3632, 0.8836, 0.3961], ["O", 0.6804, 0.7611, 0.4059], ["O", 0.4356, 0.7832, 0.5348], ["Lu", 0.0505, 0.3707, 0.6735], ["Ta", 0.9012, 0.8116, 0.7539], ["Lu", 0.2705, 0.8683, 0.5262], ["O", 0.9008, 0.4708, 0.4884], ["Ta", 0.3836, 0.3657, 0.7582], ["O", 0.2319, 0.9027, 0.6964], ["O", 0.3011, 0.666, 0.4004], ["Ta", 0.9947, 0.9746, 0.2954], ["O", 0.9425, 0.8862, 0.4729], ["Lu", 0.8471, 0.7101, 0.4125], ["O", 0.3825, 0.2266, 0.7138], ["O", 0.2821, 0.898, 0.3197], ["O", 0.0643, 0.2167, 0.5287], ["O", 0.2422, 0.2118, 0.8031], ["O", 0.3501, 0.285, 0.5894], ["O", 0.1948, 0.0952, 0.3405], ["O", 0.6411, 0.4775, 0.5981], ["O", 0.0452, 0.1666, 0.2846], ["Lu", 0.6771, 0.1561, 0.6454], ["Ta", 0.4989, 0.3443, 0.643], ["Lu", 0.9102, 0.0288, 0.6611], ["Lu", 0.3891, 0.1157, 0.3116], ["O", 0.2302, 0.0099, 0.5715], ["O", 0.2248, 0.3681, 0.3606], ["O", 0.9022, 0.6944, 0.6986], ["O", 0.4692, 0.034, 0.5148], ["O", 0.7673, 0.6211, 0.4914], ["O", 0.5705, 0.7184, 0.6853], ["Lu", 0.6575, 0.1219, 0.382], ["O", 0.6157, 0.9172, 0.8061], ["O", 0.6814, 0.2297, 0.7617], ["O", 0.0562, 0.3787, 0.445], ["Lu", 0.6632, 0.8456, 0.326], ["O", 0.8643, 0.1844, 0.6768], ["O", 0.732, 0.4125, 0.8884], ["Ta", 0.5558, 0.0423, 0.7856], ["Lu", 0.0853, 0.8496, 0.6337], ["Lu", 0.9907, 0.2673, 0.3631], ["O", 0.7293, 0.7115, 0.7937], ["O", 0.2494, 0.688, 0.2545], ["O", 0.8178, 0.8898, 0.2694], ["Lu", 0.8265, 0.4512, 0.3281], ["Lu", 0.2198, 0.3396, 0.4539], ["Ta", 0.1523, 0.1494, 0.5721], ["O", 0.5179, 0.1993, 0.6165], ["O", 0.5276, 0.9244, 0.3217], ["O", 0.3025, 0.516, 0.5129], ["O", 0.4179, 0.7492, 0.7456], ["O", 0.2278, 0.3954, 0.7385], ["Lu", 0.0995, 0.7319, 0.2901], ["O", 0.7496, 0.145, 0.565], ["O", 0.4626, 0.1028, 0.3911], ["O", 0.6176, 0.3339, 0.4964], ["O", 0.205, 0.8787, 0.4457], ["O", 0.5529, 0.9153, 0.439], ["O", 0.6599, 0.4152, 0.6957], ["O", 0.755, 0.8534, 0.6201], ["O", 0.4667, 0.5678, 0.7751], ["O", 0.5815, 0.6605, 0.5485], ["Lu", 0.4945, 0.6936, 0.4666], ["O", 0.4997, 0.6263, 0.3213], ["O", 0.2171, 0.7576, 0.6037], ["O", 0.6304, 0.2384, 0.2986], ["O", 0.4501, 0.49, 0.4333], ["O", 0.9492, 0.8954, 0.3661], ["O", 0.8294, 0.3103, 0.3792], ["Ta", 0.6864, 0.3617, 0.8122], ["Lu", 0.3573, 0.8333, 0.6734], ["O", 0.9753, 0.6485, 0.3703], ["O", 0.5317, 0.3768, 0.8033], ["Ta", 0.3563, 0.5799, 0.7073], ["O", 0.0591, 0.8816, 0.2566], ["O", 0.7957, 0.9066, 0.7345], ["Lu", 0.0798, 0.5682, 0.4232], ["O", 0.3128, 0.1941, 0.2435], ["O", 0.254, 0.1768, 0.4885], ["Lu", 0.835, 0.9859, 0.4379], ["O", 0.6999, 0.53, 0.3636], ["O", 0.0837, 0.4401, 0.5879], ["O", 0.8086, 0.3932, 0.5947], ["O", 0.1089, 0.2114, 0.6377], ["O", 0.1642, 0.6525, 0.5055], ["O", 0.1998, 0.5868, 0.6941], ["O", 0.4326, 0.4545, 0.6827], ["O", 0.6229, 0.1766, 0.8541], ["Ta", 0.2449, 0.2761, 0.2889], ["Lu", 0.825, 0.7922, 0.5463], ["Ta", 0.6138, 0.7736, 0.7621], ["O", 0.5608, 0.9385, 0.6108], ["Lu", 0.2712, 0.5617, 0.3179], ["O", 0.9015, 0.6647, 0.5921], ["Lu", 0.224, 0.0198, 0.7602], ["H", 0.6516, 0.2195, 0.2621], ["H", 0.8612, 0.5745, 0.2233], ["H", 0.453, 0.9002, 0.2963], ["H", 0.2327, 0.6373, 0.2205], ["H", 0.7803, 0.5085, 0.8958], ["H", 0.5921, 0.168, 0.892], ["H", 0.8979, 0.5028, 0.7555], ["H", 0.1648, 0.2162, 0.8159]]}, "definitions": "The barrier for holes is the channel's valence edge less the insulator's, and that for electrons is the insulator's conduction edge less the channel's. By our own rule, the glass's valence edge passes over one filled level for every 20 anions, which in oxides usually puts it 0.2 to 0.7 eV under the highest, and with nitrogen can put it further. Its conduction edge passes over up to as many empty levels that are spread over fewer than ten atoms.", "run_times": ["r²SCAN and HSE06 on the channel in our DFT code, 2 runs (3 to 12 atoms): 24 to 45 s each on 16 vCPUs (AMD EPYC, Intel Xeon).", "melt, quench and vibrations of the glass with PET-MAD, 6 runs (99 atoms): 1,550 to 3,095 s each on 4 vCPUs (AMD EPYC).", "r²SCAN relaxation of the glass in our DFT code, 6 runs (99 atoms): 196 to 558 s each on 16 vCPUs (AMD EPYC, Intel Xeon).", "levels of the glass in our DFT code, once with HSE06 and twice with dielectric-dependent PBE0, 6 runs (99 atoms): 344 to 641 s each on 16 vCPUs (AMD EPYC).", "melt and quench of the film with PET-MAD, 16 runs (128 atoms): 2,063 to 2,522 s each on 4 vCPUs (AMD EPYC).", "relaxation of the sheet on the film with PET-MAD and D3, 16 runs (164 atoms): 469 to 928 s each on 4 vCPUs (AMD EPYC).", "r²SCAN+rVV10 relaxation of the stack in our DFT code, 16 runs (164 atoms): 103 to 261 s each on 16 vCPUs (AMD EPYC)."]}